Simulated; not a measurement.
{"formula": "FeRuIrGa", "space_group": "F-43m", "property": "orbital make-up of the electronic states", "method": {"name": "r²SCAN, with Löwdin's projections of the states", "program": "our DFT code", "known_error": "In our tests on 61 crystals, our DFT code and VASP agreed within 0.05 eV on a centre and 1 point on a share nine times in ten, but another choice of orbitals often changes a share by 10 to 60% of itself, and typically moves a centre by 0.1 eV, or by 0.3 for an early metal's d and 0.7 for a metal's p."}, "notes": ["Our DFT code projects the states on free atoms' orbitals, made orthogonal by Löwdin's method, and our own script averages over energy, so counts and shares are approximate.", "A shell's centre is the mean energy of the middle 80% of its filled states, over all its element's atoms, and its marks are the means around their 10% and 90% points. Its count includes its share of the bonds, so a formally empty shell has one too.", "Energies are from the Fermi level, and states are counted down to −12 eV, or −17 for Ga 4s and Ga 4p. A shell may have gaps between its marks, so its centre is a mean and needn't be a level. Weight in a distant band can pull a mark far out, and the centre too.", "Densities of states are of both spins, and are converged to about 5%, except beside narrow peaks and in dips. Those at the Fermi level are averaged over about 0.1 eV, so beside a steep edge they take in its tail.", "The rest of the states lies in shells that aren't named, such as most elements' outer s, or in no orbital, as between the atoms. Most metals' empty p shells aren't projected on, so their neighbours' counts and shares take in part of that weight.", "These states are calculated without spin–orbit coupling, which would split Ir 5d.", "The remaining notes are on the crystal's structure and ground state.", "r²SCAN can give a metal moments that are too large, or that the real one lacks, and can choose the wrong order."], "values": {"filled_shells": {"Fe 3d": {"electrons_per_atom": 6.4, "centre_eV": -3.62, "lower_mark_eV": -5.4, "upper_mark_eV": -1.3}, "Ru 4d": {"electrons_per_atom": 7.5, "centre_eV": -2.29, "lower_mark_eV": -5.2, "upper_mark_eV": -0.5}, "Ir 5d": {"electrons_per_atom": 8.1, "centre_eV": -3.07, "lower_mark_eV": -5.4, "upper_mark_eV": -0.8}, "Ga 4s": {"electrons_per_atom": 1.2, "centre_eV": -7.61, "lower_mark_eV": -9.4, "upper_mark_eV": -2.6}, "Ga 4p": {"electrons_per_atom": 2.4, "centre_eV": -4.15, "lower_mark_eV": -6.7, "upper_mark_eV": -1.4}}, "states_at_the_fermi_level_per_eV_per_atom": 0.36, "mean_states_per_eV_per_atom_in_ranges_from_the_fermi_level": {"−1.5 to 0 eV": 0.93, "−0.3 to 0 eV": 0.73, "0 to 0.3 eV": 0.26, "0 to 1.5 eV": 0.51}, "shares_at_the_fermi_level_percent": {"Ru 4d": 48, "Ir 5d": 28, "Fe 3d": 12, "Ga 4p": 5, "Ga 4s": 1, "the rest": 6}, "states_at_the_fermi_level_per_eV_per_atom_of_its_element": {"Fe 3d": 0.18, "Ru 4d": 0.7, "Ir 5d": 0.41, "Ga 4s": 0.016, "Ga 4p": 0.076}}, "structure": {"cell": {"a": 5.989}, "sites": [["Fe", "4a", 0, 0, 0], ["Ru", "4c", 0.25, 0.25, 0.25], ["Ir", "4d", 0.75, 0.75, 0.75], ["Ga", "4b", 0.5, 0.5, 0.5]], "relaxed_in": "r²SCAN", "starting_structure": "a calculated one from the Alexandria database"}, "ground_state": {"method": "r²SCAN", "program": "our DFT code", "energy_above_hull_meV_per_atom": 0, "magnetic_order": "ferromagnetic"}, "notes_on_the_results": {"notes": ["Within 1.5 eV of the Fermi level the density of states, per eV and atom and averaged over about 0.1 eV, is highest (1.57) at the lower end of that range. Within 1.5 eV of the Fermi level it is lowest (0.16) at +0.60 eV."]}, "run_times": {"this_property": ["Our DFT code, r²SCAN single point with density of states (4 atoms, 10×10×10 k-mesh, 19×19×19 k-mesh for the density of states, spin-polarised): 49 s on 4 vCPUs (AMD EPYC)."]}}